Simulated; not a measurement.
{"formula": "BaAl2Cl8", "space_group": "P2/c", "property": "relaxed structure and formation energy", "method": {"name": "r²SCAN+rVV10", "program": "dft", "known_error": "On layered crystals in our tests, it missed measured formation enthalpies by 0.08 eV per atom and volumes by 1.9% on average. Its competing phases and elements may have used any of our builds. Put on one zero, their energies agreed within 0.13 meV per atom in nine of ten, but about one magnetic run in fifty ended in another state."}, "notes": ["A learned potential took the relaxation's first steps, and DFT finished it. No distortion of lower symmetry was looked for, except any that an order of spins or orbitals brings, so the crystal may be unstable against one.", "The hull is built from a list of measured and predicted phases of these elements, in the same method. Most of those were relaxed by a learned potential and then loosely by DFT, which in a few left the potential's cell as it was.", "A label such as Cl1 counts that element's sites, in the structure's order.", "The formation energy is relative to bcc Ba, fcc Al and Cl₂ molecules.", "The gap of a halide in r²SCAN+rVV10 is typically 25 to 35% too narrow, by our tests."], "caution": "Some of these results are doubtful; see the notes after them.", "structure": {"cell": {"a": 7.541, "b": 7.114, "c": 12.41, "beta": 102.79}, "sites": [["Ba", "2e", 0, 0.1405, 0.25], ["Al", "4g", 0.2114, 0.2807, 0.947], ["Cl", "4g", 0.0728, 0.208, 0.602], ["Cl", "4g", 0.2602, 0.4441, 0.3897], ["Cl", "4g", 0.2929, 0.28, 0.1239], ["Cl", "4g", 0.3554, 0.0749, 0.8734]], "relaxed_in": "r²SCAN+rVV10", "before_relaxation": {"source": "a calculated one from the Materials Project", "space_group": "P2/c", "cell": {"a": 7.912, "b": 7.174, "c": 12.606, "beta": 101.15}, "sites": [["Ba", "2e", 0, 0.1491, 0.25], ["Al", "4g", 0.2018, 0.2742, 0.9422], ["Cl", "4g", 0.0677, 0.2057, 0.6017], ["Cl", "4g", 0.2521, 0.4582, 0.3797], ["Cl", "4g", 0.2801, 0.2806, 0.1147], ["Cl", "4g", 0.3365, 0.0605, 0.8733]]}}, "values": {"formation_energy_eV_per_atom": -2.188, "energy_above_hull_meV_per_atom": 0, "cohesive_energy_eV_per_atom": 4.02, "band_gap_eV": 6.19, "gap_is_direct": false, "least_direct_gap_eV": 6.24, "density_g_per_cm3": 2.43, "volume_Å3_per_atom": 29.51, "magnetic_order": "none", "dimensions_of_bonding": 2, "is_polar": false, "nearest_neighbours_Å": {"Al–Cl": 2.14, "Ba–Cl": 3.14}, "neighbours": {"Ba": "8 Cl at 3.14 to 3.20 Å", "Al": "4 Cl (3 at 2.14 and 1 at 2.16 Å) [AlCl₄ tetrahedron]", "Cl1": "1 Al at 2.16 Å and 1 Ba at 3.20 Å", "Cl2": "1 Al at 2.14 Å and 1 Ba at 3.16 Å", "Cl3": "1 Al at 2.14 Å and 1 Ba at 3.14 Å", "Cl4": "1 Al at 2.14 Å and 1 Ba at 3.17 Å"}, "shortest_distances_of_other_pairs_Å": {"Ba–Al": 3.97}, "lowest_mixture_of_other_formulas": [{"formula": "AlCl3", "space_group": "C2/m", "share_of_atoms": 0.727, "formation_energy_eV_per_atom": -1.856, "structure_is_from": "the Materials Project"}, {"formula": "BaCl2", "space_group": "Pnma", "share_of_atoms": 0.273, "formation_energy_eV_per_atom": -3.03, "structure_is_from": "the Materials Project"}], "energy_above_that_mixture_meV_per_atom": -12}, "notes_on_the_results": {"notes": ["Through its 8 Cl, Ba shares edges with 2 Al, and corners with 4 Al. Through its 4 Cl, Al shares an edge with 1 Ba, and corners with 2 Ba.", "The strongest bonds, judged by their lengths, form layers, and the shortest contact between those is Cl–Cl at 3.57 Å.", "Learned potentials relaxed some other structures of this formula and put them higher, and DFT didn't calculate them, so one may still be lower.", "No moments survive from a start with parallel spins.", "The band gap is indirect, from the zone-boundary point k = (0.5, 0, 0) to Γ. The least direct gap lies at Γ. Here k is in the reciprocal axes of the conventional cell."]}, "run_times": {"relaxation_and_ground_state": ["r²SCAN+rVV10 single point (22 atoms, 18 k-points, spin-polarised): 11 s on 16 vCPUs (AMD EPYC).", "r²SCAN+rVV10 relaxation, 2 runs (22 atoms): 15 s (60 k-points, 2 steps) and 17 s (18 k-points, 7 steps) on 16 vCPUs (AMD EPYC).", "r²SCAN+rVV10 single point with band energies, 2 runs (22 atoms, 18 k-points): 12 s (bands at 21 k-points) and 17 s (bands at 69 k-points) on 16 vCPUs (AMD EPYC).", "Together these used 19 vCPU-minutes."]}}